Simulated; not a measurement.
{"reaction": "TiPh(NMe2)3 → Ti(NMe2)3 + Ph", "what": "Loss of Ph from tris(dimethylamido)(phenyl)titanium as a radical, in the gas", "ligands": {"Ph": "phenyl", "NMe2": "dimethylamido"}, "about": "Each species is calculated as one uncharged molecule in vacuum, in its lowest form found, whatever its form in a real solid, liquid or vapour. Molecules are chosen to fill series, and some have never been made.", "series": ["Loss of Ph from MPh(NMe2)3 as a radical, in the gas", "Loss of X from Ti(NMe2)3X as a radical, in the gas", "Loss of Ph from TiPhZ3 as a radical, in the gas"], "method": {"program": "The DFT code, in Gaussian basis sets, with all electrons and scalar relativity (X2C).", "structures": "Shapes, conformers and spins were searched with the learned potential OrbMol-v2. The lowest few of each spin were then relaxed in PBE0-D3(BJ), which also gave the harmonic vibrations. That used x2c-TZVPPall on C and H, and the energies' basis on other atoms.", "energies": "Single points on those structures, each with a search for lower electronic states, in x2c-TZVPPall (quadruple zeta from K on) with added diffuse functions, and with no counterpoise correction. Open shells are unrestricted, and so is a singlet where that lowers it. Each species has the spin that is lowest in ωB97M-V, which is the main method. ωB97M(2) is a double hybrid. Its second-order term can fail badly for a partly filled d shell, above all in the first row.", "CCSD(T)": "On restricted Hartree–Fock orbitals, in x2c-TZVPPall, plus MP2's change on going to x2c-QZVPPall with added diffuse functions. Hf to Hg instead have cc-pwCVTZ-PP and cc-pwCVQZ-PP, with core potentials. The valence is correlated, with any shells just under it, and the rest is frozen. It isn't extrapolated to a complete basis.", "thermal_terms": "An ideal gas at 1 bar, of rigid rotors with PBE0-D3(BJ)'s unscaled harmonic vibrations. The entropy of modes under about 100 cm⁻¹ is damped by Grimme's formula. Only one conformer counts, so entropies and free energies of floppy molecules are rough. All the methods share these terms, and the spin–orbit shift.", "charges_and_bond_orders": "Intrinsic charges and spin populations come from the DFT code's own form of intrinsic atomic orbitals, and bond orders are Wiberg–Mayer indices in similar orbitals.", "spin_orbit_coupling": "Only degenerate radicals' first-order lowering is counted, from their PBE0 orbitals, or for a free atom from the DFT code's built-in PBE atom."}, "check_against_measurements": "This reaction counts as unchecked, as the check had too few cases like it. On 30 measured transition metals' bond enthalpies (nearly all to F, Cl or methyl, and none of them to Zr or Hf), ωB97M-V is off by a mean of 18 kJ/mol (4.8%), and passes the marks that were set beforehand.", "check_of_the_search": "Of 139 random reactions that were searched again, with 2.5 times the effort and other random starts, 0 of 263 species and 2 of 32 saddles came out over 4 kJ/mol lower. The largest fall in a barrier was 41 kJ/mol (13%). The reaction enthalpies moved by a mean of 0.1 kJ/mol (0.04%). That leaves out 1 whose repeat hadn't ended.", "doubts": ["Some of these results are doubtful; see the notes after them."], "products_less_reactants": {"enthalpy_at_298_K_kJ_per_mol": {"ωB97M-V": 312.0, "PBE0-D3(BJ)": 308.3, "r²SCAN-D4": 309.6, "ωB97M(2)": 334.7, "CCSD(T)": 338.5}, "agreement": "The 5 values agree on its sign. They span 30 kJ/mol, or 10% of ωB97M-V's.", "its_parts_kJ_per_mol": {"ωB97M-V electronic energy": 320.6, "spin–orbit shift": 0.0, "PBE0-D3(BJ) zero-point energy": -8.8, "heating to 298 K": 0.1}, "PBE0-D3(BJ)_entropy_at_298_K_J_per_mol_K": 182, "ωB97M-V_Gibbs_energy_at_1_bar_kJ_per_mol": {"298 K": 258, "500 K": 219, "700 K": 181}, "D3(BJ)_dispersion's_part_of_PBE0's_value_kJ_per_mol": 27.8}, "the_broken_bond_in_PBE0-D3(BJ)": {"ligand": "Ph", "distances_Å": {"Ti–C": 2.12}, "bond_order": 0.72, "relaxed_force_constant_N_per_m": 182, "ligand's_intrinsic_charge_e": -0.46, "ligand's_Bader_charge_e": -0.58, "electronic_energy_to_part_the_unrelaxed_fragments_kJ_per_mol": 358, "their_relaxation_afterwards_kJ_per_mol": {"the rest": -22, "the ligand": -18}}, "ceilings_on_the_rate": {"method": "A rough ceiling, as no path was searched: the equilibrium constant, times the rate at which the two products would rejoin if every collision of hard spheres 5 Å across did so, and at most kT/h. A barrier to rejoining, a change of spin or the need to line up makes the real rate lower, perhaps by powers of ten. It's the forward rate alone, in the high-pressure limit, so a small molecule at a reactor's pressure can be far slower, and a surface far faster. The rates aren't checked against measurements, and an error of 10 kJ/mol changes one 8-fold at 300 °C. The methods share their entropies, whose error can be tenfold too, and isn't in the spread.", "200 °C": {"log10_of_the_rate_per_s": {"ωB97M-V": -15.0, "PBE0-D3(BJ)": -14.6, "r²SCAN-D4": -14.8, "ωB97M(2)": -17.5, "CCSD(T)": -18.0}, "spread_across_methods_in_powers_of_ten": 3.3, "in_ωB97M-V": {"set_by": "the products' parting", "ΔH_kJ_per_mol": 310, "log10_of_the_prefactor_of_exp(−ΔH/RT)_per_s": 19.2}}, "300 °C": {"log10_of_the_rate_per_s": {"ωB97M-V": -9.0, "PBE0-D3(BJ)": -8.7, "r²SCAN-D4": -8.8, "ωB97M(2)": -11.1, "CCSD(T)": -11.4}, "spread_across_methods_in_powers_of_ten": 2.8, "in_ωB97M-V": {"set_by": "the products' parting", "ΔH_kJ_per_mol": 309, "log10_of_the_prefactor_of_exp(−ΔH/RT)_per_s": 19.1}}, "400 °C": {"log10_of_the_rate_per_s": {"ωB97M-V": -4.8, "PBE0-D3(BJ)": -4.5, "r²SCAN-D4": -4.6, "ωB97M(2)": -6.6, "CCSD(T)": -6.9}, "spread_across_methods_in_powers_of_ten": 2.3, "in_ωB97M-V": {"set_by": "the products' parting", "ΔH_kJ_per_mol": 307, "log10_of_the_prefactor_of_exp(−ΔH/RT)_per_s": 19.0}}}, "species": [{"species": "TiPh(NMe2)3", "name": "tris(dimethylamido)(phenyl)titanium", "formula": "C12H23N3Ti", "spin": "singlet", "starts_relaxed": {"by the learned potential": 32, "by DFT, until clearly higher": 2}, "in_PBE0-D3(BJ)": {"bonds_to_the_centre": [{"ligand": "Ph", "count": 1, "distances_Å": {"Ti–C": 2.12}, "bond_order": 0.72, "relaxed_force_constant_N_per_m": 182, "ligand's_intrinsic_charge_e": -0.46}, {"ligand": "NMe2", "count": 3, "distances_Å": {"Ti–N": 1.884}, "bond_order": 1.01, "relaxed_force_constant_N_per_m": 321, "ligand's_intrinsic_charge_e": -0.28}], "angles_degrees": {"C–Ti–N": [106, 109], "N–Ti–N": [110, 111]}, "centre's_charge_e": {"intrinsic": 1.3, "Bader": 2.07}, "dipole_moment_D": 1.86, "highest_filled_level_eV": -6.25, "orbital_gap_eV": 5.4, "zero_point_energy_kJ_per_mol": 880.2, "entropy_at_298_K_J_per_mol_K": 623, "strongest_harmonic_infrared_bands_[cm⁻¹,km/mol]": [[614, 164], [987, 370], [1299, 160], [2975, 577], [3014, 223]], "atoms_Å": "Ti 0.000 0.000 0.000; C 1.895 -1.079 -2.244; C 2.497 -2.043 -3.042; C 2.149 -3.378 -2.899; C 1.195 -3.738 -1.959; C 0.598 -2.763 -1.170; C 0.932 -1.406 -1.283; H 2.190 -0.043 -2.388; H 3.239 -1.752 -3.777; H 2.616 -4.133 -3.520; H 0.912 -4.778 -1.844; H -0.157 -3.075 -0.452; C 1.204 -1.178 2.259; N 0.982 0.090 1.605; C 1.609 1.191 2.281; H 0.796 -1.183 3.279; H 2.273 -1.419 2.322; H 0.725 -1.992 1.706; H 2.699 1.062 2.341; H 1.405 2.127 1.760; H 1.237 1.293 3.310; C -2.393 -1.099 1.520; N -1.727 -0.674 0.322; C -2.498 -0.898 -0.876; H -1.766 -0.912 2.392; H -2.631 -2.173 1.492; H -3.341 -0.562 1.665; H -1.943 -0.572 -1.763; H -3.449 -0.348 -0.856; H -2.725 -1.963 -1.019; C -1.162 2.465 -1.339; N -0.062 1.678 -0.857; C 1.223 2.272 -1.123; H -1.175 3.462 -0.876; H -1.108 2.612 -2.427; H -2.111 1.979 -1.109; H 1.317 3.263 -0.656; H 2.033 1.649 -0.728; H 1.401 2.394 -2.201"}}, {"species": "Ti(NMe2)3", "name": "tris(dimethylamido)titanium", "formula": "C6H18N3Ti", "spin": "doublet", "⟨S²⟩_in_ωB97M-V": 0.754, "starts_relaxed": {"by the learned potential": 32, "by DFT, until clearly higher": 1}, "in_PBE0-D3(BJ)": {"bonds_to_the_centre": [{"ligand": "NMe2", "count": 3, "distances_Å": {"Ti–N": 1.912}, "bond_order": 0.94, "relaxed_force_constant_N_per_m": 294, "ligand's_intrinsic_charge_e": -0.37}], "angles_degrees": {"N–Ti–N": [120]}, "centre's_charge_e": {"intrinsic": 1.12, "Bader": 1.73}, "centre's_intrinsic_spin_population": 1.11, "dipole_moment_D": 0.0, "highest_filled_level_eV": -4.65, "orbital_gap_eV": 4.0, "zero_point_energy_kJ_per_mol": 640.9, "entropy_at_298_K_J_per_mol_K": 517, "strongest_harmonic_infrared_bands_[cm⁻¹,km/mol]": [[599, 210], [991, 456], [1292, 172], [2966, 762], [3002, 274]], "atoms_Å": "Ti 0.000 0.000 0.000; C 2.470 1.646 0.042; N 1.031 1.610 0.056; C 0.455 2.928 0.118; H 2.889 0.636 0.031; H 2.859 2.181 -0.837; H 2.869 2.151 0.934; H 0.750 3.463 1.033; H -0.637 2.882 0.096; H 0.770 3.545 -0.736; C -2.789 -0.985 0.243; N -1.807 -0.005 0.630; C -2.342 0.972 1.542; H -2.372 -1.697 -0.473; H -3.659 -0.514 -0.237; H -3.162 -1.555 1.107; H -2.731 0.500 2.455; H -1.574 1.685 1.849; H -3.170 1.542 1.092; C 1.922 -1.640 -1.560; N 0.781 -1.607 -0.683; C 0.298 -2.927 -0.370; H 1.687 -2.147 -2.507; H 2.773 -2.170 -1.108; H 2.254 -0.629 -1.811; H -0.545 -2.882 0.324; H -0.036 -3.466 -1.269; H 1.077 -3.539 0.106"}}, {"species": "Ph", "name": "phenyl radical", "formula": "C6H5", "smiles": "[c]1ccccc1", "spin": "doublet", "⟨S²⟩_in_ωB97M-V": 0.759}], "notes_on_the_results": {"doubts": ["ωB97M-V's reaction energy is 26 kJ/mol below CCSD(T)'s 347 (both electronic), so the main value is unsure."]}, "run_times": ["search over shapes, conformers and spins, with the learned potential OrbMol-v2, 3 runs (11 to 39 atoms): 17 to 570 s each on 4 vCPUs (AMD EPYC).", "PBE0-D3(BJ) relaxations and vibrations, in the DFT code, 2 runs (28 to 39 atoms): 239 to 915 s each on 16 vCPUs (AMD EPYC).", "single points in four functionals, with PBE0's charges and bond orders, in the DFT code, 2 runs (28 to 39 atoms): 211 to 385 s each on 16 vCPUs (AMD EPYC).", "PBE0-D3(BJ) relaxations and vibrations, in the DFT code (11 atoms): 28 s on 4 vCPUs (AMD EPYC).", "single points in four functionals, with PBE0's charges and bond orders, in the DFT code (11 atoms): 41 s on 4 vCPUs (AMD EPYC).", "CCSD(T) in a triple-zeta basis, and MP2 in a quadruple-zeta one, in the DFT code, 2 runs (28 to 39 atoms): 116 to 128 s each on one H200.", "CCSD(T) in a triple-zeta basis, and MP2 in a quadruple-zeta one, in the DFT code (11 atoms): 76 s on 16 vCPUs (AMD EPYC).", "PBE0-D3(BJ) single points of the two unrelaxed fragments, in the DFT code (28 atoms): 20 s on 16 vCPUs (AMD EPYC)."]}